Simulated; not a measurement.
{"step": "C2H2* → 2 CH*", "covered_by": "Zn*, 16 in the cell, or 15.9 a nm²", "face": "Rh(111)", "about": "Part of a network of reactions for the thermal atomic layer deposition of Rh on itself. The slab was cut from the crystal at rev-vdW-DF2's lattice (a = 3.811 Å), and is 6.6 Å thick, with its lowest 50% of atoms held. In rev-vdW-DF2's tests of this slab with Cl, CO and an adatom, a finer k-mesh than the energies' moved an energy of adsorption by up to 0.01 eV (0.6%), a wider cell (where the site was the same) by 0.04 eV (2.1%), and more held layers by 0.06 eV (3.0%), where the percentages are of those energies' mean size. The clean slab has no moment in rev-vdW-DF2, but r²SCAN+rVV10 has a magnetic state that is 3 meV an atom lower, which isn't used.", "method": "Plane-wave PAW DFT in our DFT code. rev-vdW-DF2 made the structures and vibrations, from starts that learned potentials proposed, and r²SCAN+rVV10, optB88-vdW and RPBE are single points on those structures. optB88-vdW is close kin to rev-vdW-DF2, so their agreement shows little. RPBE has no dispersion, so it binds large fragments too weakly, to the slab and to each other. A star marks what is adsorbed. Energies are electronic, with no zero-point energy unless they say so. PET-MAD ran with D3 dispersion. The slab is Rh64, with its lowest 32 atoms held, in a cell of 1.01 nm² by 25 Å, with a dipole correction. Its k-mesh is 2×2 shifted for structures and 3×3 shifted for energies, which are extrapolated from a Gaussian smearing of 0.2 eV. Each energy had a search for lower electronic states. rev-vdW-DF2's also tested for a magnet, and the other methods have spin only where it found one. In a bond or a structure the slab's atoms are marked (s) and the layer's (l), and z is from the slab's highest atom under the layer alone. Atoms count as bonded within 1.22 times the sum of their covalent radii plus 0.1 Å, and hollows of different stacking aren't told apart. Wavenumbers are with the slab held still, so by the reduced mass the stretch of a bond to one of its atoms is too low, by up to about half where that atom is much the lighter. The layer is held still too, so the stretch of a heavy atom's bond to one of its light atoms can be several times too low. The layer serves as the surface. Its atoms stay near their places in the lowest arrangement found in which all touch the slab, and none of the slab's moves by over about 1.8 Å. Each energy is taken against that layer alone. Whatever the equation names is added to the whole layer. Whether such a layer would form, or last at a process's temperature, isn't tested here. Each reactant and product is at its lowest found, in a cell of its own with the whole layer.", "the_layer_alone_in_rev-vdW-DF2": {"copies_by_their_bonds": {"Zn to 3 Rh": 16}, "contacts_of_bonding_length_between_copies": {"Zn–Zn": 48}}, "search": "The learned potential PET-MAD began 18 scans and 40 guesses with the bonds half made, and refined the lowest. DFT tried 2 of its lowest paths, and a lower one may exist. Moves between sites are taken to be faster than the step.", "known_errors": ["Against 15 barriers of small molecules on Ru, Rh, Ir and NiAl, derived from measurements (three are those of functionals that match molecular beams, one of them RPBE), the mean absolute error was 0.41 eV (46% of the mean size) in rev-vdW-DF2, 0.50 (55%) in r²SCAN+rVV10, 0.35 (39%) in optB88-vdW and 0.16 (18%) in RPBE. On average rev-vdW-DF2 put the 7 from the gas 0.56 eV (77%) too low, the 5 splittings on the surface 0.29 eV (31%) too low and the 3 recombinations 0.28 eV (22%) too high. In rev-vdW-DF2, 29 differences between them of over 0.2 eV (0.87 on average) were 58% off, and 86% had the right sign. So rev-vdW-DF2 missed our pass mark (0.2 eV and 25%, with differences under 50% off and 85% right in sign). RPBE met it. Trends between faces are barely tested. No measured case had a halogen, a precursor or a large ligand, or was on Mo or a silicide.", "That check is of clean faces. Among spectators only two values were checked, water's binding among O on Ru and CO's barrier to burning among O on Rh (with 0.44 of a layer, against the measured 0.5), and the mean absolute error was 0.18 eV (20% of the mean size) in rev-vdW-DF2, 0.33 (37%) in r²SCAN+rVV10, 0.18 (21%) in optB88-vdW and 0.27 (30%) in RPBE. These are too few for a pass.", "A lower arrangement may exist. A fragment that is no step's reactant has seldom had such a start.", "Of 161 random states and tops on covered faces, a search twice as long from another seed found one lower by over 0.1 eV for 29 (18%), by 1.12 eV at most, and only a higher one for 25. It found one for 1 of the 2 that had none.", "In 14 random cases with no spin in the narrower cells, VASP's r²SCAN+rVV10 gave the saddles' heights over their two ends within 0.008 eV of this program's on average (1.0% of their mean size), and 0.04 eV at worst."], "outcome": "The top is a saddle that was converged on DFT's forces, with a negative curvature along its mode. DFT relaxations from its two sides gave the structures before and after it. Those could stop at 0.05 eV/Å, so either may be a shelf and no true minimum.", "top_above_the_reactants_eV": {"covered": {"rev-vdW-DF2": 2.31, "r²SCAN+rVV10": 2.34, "optB88-vdW": 2.31, "RPBE": 2.41, "range": "0.10 eV, 4% of their mean size (0.03 eV without RPBE)"}, "clean": {"rev-vdW-DF2": 0.68, "r²SCAN+rVV10": 0.65, "optB88-vdW": 0.73, "RPBE": 0.72}}, "top_above_the_free_molecule_eV": {"covered": {"rev-vdW-DF2": 1.68, "r²SCAN+rVV10": 1.41, "optB88-vdW": 1.72, "RPBE": 2.45, "range": "1.04 eV, 57% of their mean size (0.31 eV without RPBE)", "signs": "agree"}, "clean": {"rev-vdW-DF2": -2.18, "r²SCAN+rVV10": -2.5, "optB88-vdW": -1.98, "RPBE": -1.37}}, "top_above_the_products_eV": {"covered": {"rev-vdW-DF2": 0.29, "r²SCAN+rVV10": 0.29, "optB88-vdW": 0.32, "RPBE": 0.35, "range": "0.06 eV, 19% of their mean size (0.03 eV without RPBE)"}, "clean": {"rev-vdW-DF2": 1.14, "r²SCAN+rVV10": 1.21, "optB88-vdW": 1.13, "RPBE": 1.13}}, "reaction_energy_eV": {"covered": {"rev-vdW-DF2": 2.02, "r²SCAN+rVV10": 2.05, "optB88-vdW": 2.0, "RPBE": 2.06, "range": "0.06 eV, 3% of their mean size (0.05 eV without RPBE)", "signs": "agree"}, "clean": {"rev-vdW-DF2": -0.46, "r²SCAN+rVV10": -0.57, "optB88-vdW": -0.4, "RPBE": -0.4}}, "rise_of_the_top_from_the_clean_face_eV": {"rev-vdW-DF2": 3.85, "r²SCAN+rVV10": 3.9, "optB88-vdW": 3.7, "RPBE": 3.82, "range": "0.20 eV, 5% of their mean size (0.20 eV without RPBE)", "signs": "agree"}, "rates": {"about": "By transition-state theory, at kT/h over the highest in free energy of the top and the two sides, with no tunnelling, diffusion or count of equivalent paths. Where two fragments meet, a constant is per site, and is to be multiplied by both coverages. The adsorbate's atoms vibrate harmonically on a rigid slab, with imaginary modes and those under 50 cm⁻¹ raised to that, which understates the entropy of what is loosely bound. They leave out the layer's own vibrations and the entropy of its arrangements.", "°C": [200, 300, 400], "forward": {"rev-vdW-DF2_zero_point_change_to_the_top_eV": -0.1, "rev-vdW-DF2_prefactor_over_the_top_at_300_°C_per_s": "3.8e+12", "log10_rate_constant_per_s": {"rev-vdW-DF2": [-11.1, -6.9, -4.0], "r²SCAN+rVV10": [-11.4, -7.2, -4.2], "optB88-vdW": [-11.1, -6.9, -4.0], "RPBE": [-12.1, -7.7, -4.7], "range": [1.0, 0.8, 0.7], "range_without_RPBE": [0.3, 0.3, 0.2]}}, "backward": {"rev-vdW-DF2_zero_point_change_to_the_top_eV": -0.01, "rev-vdW-DF2_prefactor_over_the_top_at_300_°C_per_s": "7.3e+12", "log10_rate_constant_per_s": {"rev-vdW-DF2": [9.8, 10.4, 10.8], "r²SCAN+rVV10": [9.9, 10.4, 10.8], "optB88-vdW": [9.6, 10.2, 10.6], "RPBE": [9.3, 9.9, 10.4], "range": [0.6, 0.5, 0.4], "range_without_RPBE": [0.3, 0.2, 0.2]}}, "from_the_gas": {"about": "Of an ideal gas that is trapped at every collision, and then either leaves or takes this step, on 15 sites a nm².", "collisions_per_site_and_s_at_10_Pa": [16000.0, 14000.0, 13000.0], "log10_chance_per_collision": {"rev-vdW-DF2": [-21.4, -18.3, -16.1], "r²SCAN+rVV10": [-18.5, -15.9, -14.0], "optB88-vdW": [-21.8, -18.6, -16.3], "RPBE": [-29.6, -25.0, -21.8], "range": [11.1, 9.1, 7.8], "range_without_RPBE": [3.3, 2.7, 2.3]}}}, "in_rev-vdW-DF2": {"apart": {"C2H2*": "C to 2 Zn (×2)", "CH*": "C to 3 Zn"}, "along_the_path": {"before": {"eV_against_the_top_on_the_structures_mesh": -2.27, "parting_C1–C3_Å": 1.37, "bonded": "C to 2 Zn (×2)"}, "top": {"eV_against_the_top_on_the_structures_mesh": 0.0, "parting_C1–C3_Å": 2.57, "bonded": "C to 3 Zn (×2)"}, "after": {"eV_against_the_top_on_the_structures_mesh": -0.03, "parting_C1–C3_Å": 3.03, "bonded": "C to 3 Zn (×2)"}}, "at_the_top": {"bonds_to_the_slab_Å": {"C1–Zn(l)": [1.97, 2.04, 2.05], "C3–Zn(l)": [1.97, 2.04, 2.05]}, "own_bonds_Å": {"C1–H2": 1.1, "C3–H4": 1.1}, "bader_charge_e": -1.36, "bader_charges_e": {"C1": -0.74, "H2": 0.06, "C3": -0.74, "H4": 0.06}, "work_function_eV": {"the_layer_alone": 4.66, "with_it": 4.58}, "wavenumbers_cm-1": "128 293 417 420 473 489 635 656 710 727 3046 3049", "structure_Å": "C1 0.00 0.00 3.38; H2 0.03 -0.05 4.48; C3 2.57 0.00 3.38; H4 2.54 -0.04 4.48; Zn(l) -0.09 1.57 2.20; Zn(l) 1.29 -1.04 2.19; Zn(l) -1.41 -0.94 2.23; Zn(l) 2.66 1.57 2.20; Zn(l) 3.98 -0.94 2.23"}}, "notes": ["On the clean face, the C–C distance is already 2.11 Å in the minimum before the saddle, which is past what counts as a bond."], "doubts": ["Some of these results are doubtful; see the notes after them."], "notes_on_the_results": {"doubts": ["On a rigid slab the saddle has no imaginary mode, so its lowest one is left out of the rates."]}, "run_times": ["a search for a fragment's layers with the learned potential PET-MAD (84 atoms): 1,088 s on 16 vCPUs (AMD EPYC).", "anneals by molecular dynamics, and relaxations with a learned potential, and not DFT (80 atoms): 96 s on one shared H100.", "relaxations with a learned potential, and not DFT (80 atoms): 1 s on one shared H100.", "rev-vdW-DF2 relaxation of a slab in our DFT code, 2 runs (80 atoms): 43 to 57 s each on 16 vCPUs (AMD EPYC).", "rev-vdW-DF2 single point on a slab in our DFT code, with a search for lower electronic states, 4 runs (80 to 84 atoms): 45 to 1,047 s each on 16 vCPUs (AMD EPYC, Intel Xeon).", "a search for a fragment's poses with the learned potential PET-MAD (84 atoms): 102 s on 16 vCPUs (AMD EPYC).", "a search for a step's saddles with the learned potential PET-MAD (84 atoms): 356 s on 16 vCPUs (Intel Xeon).", "rev-vdW-DF2 search for a saddle and its ends in our DFT code, with the learned potential PET-MAD choosing the steps (84 atoms): 690 s on 16 vCPUs (Intel Xeon).", "r²SCAN+rVV10 single point on a slab in our DFT code, with a search for lower electronic states, 2 runs (80 to 84 atoms): 224 to 311 s each on 16 vCPUs (AMD EPYC, Intel Xeon).", "optB88-vdW single point on a slab in our DFT code, with a search for lower electronic states, 2 runs (80 to 84 atoms): 72 to 84 s each on 16 vCPUs (AMD EPYC).", "RPBE single point on a slab in our DFT code, with a search for lower electronic states, 2 runs (80 to 84 atoms): 35 to 65 s each on 16 vCPUs (AMD EPYC).", "rev-vdW-DF2 force constants of an adsorbate by finite differences in our DFT code (84 atoms): 351 s on 16 vCPUs (AMD EPYC)."]}